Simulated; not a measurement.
{"formula": "HgZnO2", "space_group": "R-3m", "property": "Seebeck coefficient against doping and temperature", "of": {"carriers": "electrons"}, "method": {"name": "Boltzmann equation at a constant relaxation time, on r²SCAN's bands with spin–orbit coupling", "program": "The DFT code and BoltzTraP2 26.3.1", "known_error": "In our only tests with gaps over 1 eV in r²SCAN, on three oxides and TiCoSb, whose gaps reach 2.2 eV, it fell short of all 14 measured coefficients, typically by a third."}, "notes": ["BoltzTraP2 interpolated the bands from 394 k-points that symmetry leaves distinct, and misses further points near the edges by about 1 meV.", "Each mass is that of one parabolic band with as many electrons and the same conductivity or Seebeck coefficient. Those are of the electrons alone, and count the undoped crystal's own among them.", "The values without an axis are for grains of all orientations side by side.", "While one sign of carrier conducts, the coefficient depends on how the relaxation time changes with energy, and not on its length. The second set of values has scattering in proportion to the density of states, which in doped crystals missed measurements by more, nearly always falling short, and sometimes had the wrong sign.", "Doping only moves the Fermi level in the static crystal's bands, which is crude at 10²¹ per cm³. Phonon drag and polarons are left out, and whether the crystal can be so doped or so heated isn't calculated.", "The remaining notes are on the crystal's structure and ground state.", "The gap of an oxide of Zn, Cd, In or tetravalent Sn in r²SCAN is often half the real one."], "caution": "Some of these results are doubtful; see the notes after them.", "structure": {"cell": {"a": 3.207, "c": 18.123}, "sites": [["Hg", "3a", 0, 0, 0], ["Zn", "3b", 0, 0, 0.5], ["O", "6c", 0, 0, 0.1095]], "relaxed_in": "r²SCAN", "starting_structure": "a calculated one from the Alexandria database"}, "values": {"net_doping_per_cm3": [1e+18, 1e+19, 1e+20, 1e+21], "seebeck_coefficient_microvolt_per_K": {"300 K": [-376, -188, -57, null], "600 K": [-468, -274, -111, null], "900 K": [-512, -337, -168, null]}, "seebeck_coefficient_with_scattering_by_density_of_states_microvolt_per_K": {"300 K": [-325, -145, -33, null], "600 K": [-415, -222, -66, null], "900 K": [-463, -271, -96, null]}, "seebeck_coefficient_by_axis_microvolt_per_K": {"a": {"300 K": [-374, -187, -56, null], "600 K": [-466, -272, -110, null], "900 K": [-510, -341, -177, null]}, "c": {"300 K": [-377, -189, -59, null], "600 K": [-470, -276, -112, null], "900 K": [-514, -334, -160, null]}}, "conductivity_over_relaxation_time_1e18_per_ohm_m_s": {"300 K": [0.074, 0.73, 6.8, null], "600 K": [0.071, 0.7, 6.6, null], "900 K": [0.071, 0.67, 6.4, null]}, "conductivity_over_relaxation_time_by_axis_1e18_per_ohm_m_s": {"a": {"300 K": [0.052, 0.51, 4.6, null], "600 K": [0.049, 0.49, 4.5, null], "900 K": [0.049, 0.46, 4.4, null]}, "c": {"300 K": [0.12, 1.2, 11, null], "600 K": [0.11, 1.1, 11, null], "900 K": [0.11, 1.1, 10, null]}}, "undoped_seebeck_coefficient_microvolt_per_K": {"600 K": -470, "900 K": -297}, "undoped_seebeck_coefficient_with_scattering_by_density_of_states_microvolt_per_K": {"600 K": -906, "900 K": -595}, "undoped_seebeck_coefficient_by_axis_microvolt_per_K": {"a": {"600 K": -367, "900 K": -219}, "c": {"600 K": -567, "900 K": -372}}, "undoped_conductivity_over_relaxation_time_1e18_per_ohm_m_s": {"600 K": 0.00027, "900 K": 0.018}, "undoped_conductivity_over_relaxation_time_by_axis_1e18_per_ohm_m_s": {"a": {"600 K": 0.00019, "900 K": 0.013}, "c": {"600 K": 0.00041, "900 K": 0.027}}, "undoped_carriers_of_each_sign_per_cm3": {"600 K": 2900000000000000.0, "900 K": 2e+17}, "fermi_level_above_the_conduction_band_bottom_eV": {"300 K": [-0.05, 0.02, 0.18, null], "600 K": [-0.15, -0.02, 0.17, null], "900 K": [-0.28, -0.09, 0.14, null]}, "conductivity_mass_in_electron_masses": {"300 K": [0.38, 0.38, 0.42, null], "600 K": [0.4, 0.4, 0.43, null], "900 K": [0.42, 0.42, 0.44, null]}, "seebeck_mass_in_electron_masses": {"300 K": [0.4, 0.4, 0.42, null], "600 K": [0.41, 0.41, 0.44, null], "900 K": [0.45, 0.46, 0.52, null]}, "highest_power_factor_over_relaxation_time_1e10_W_per_m_K2_s": {"300 K": 8.8, "600 K": 30, "900 K": 59}, "doping_at_that_power_factor_per_cm3": {"300 K": 7e+20, "600 K": 8e+20, "900 K": 9e+20}, "seebeck_coefficient_at_that_power_factor_microvolt_per_K": {"300 K": -49, "600 K": -84, "900 K": -111}, "with_a_coefficient_of_at_least_100_microvolt_per_K": {"highest_power_factor_over_relaxation_time_1e10_W_per_m_K2_s": {"300 K": 2.8, "600 K": 8.2}, "doping_at_that_power_factor_per_cm3": {"300 K": 2e+19, "600 K": 1e+20}, "seebeck_coefficient_at_that_power_factor_microvolt_per_K": {"300 K": -134, "600 K": -102}}, "gap_of_these_bands_eV": 1.12}, "ground_state": {"method": "r²SCAN", "program": "dft", "energy_above_hull_meV_per_atom": 58, "magnetic_order": "none"}, "notes_on_the_results": {"notes": ["The undoped crystal's own electrons and holes change the coefficient by 10 μV/K or more up to 10¹⁸ per cm³ at 900 K, and the second set's often at heavier doping and lower temperature too. Those values hang on the gap, and on giving electrons and holes the same relaxation time. r²SCAN usually makes a gap too narrow. HSE06 gives these bands a gap of 2.28 eV.", "The bands have a gap of 1.12 eV, against a gap of 1.06 eV without spin–orbit coupling.", "Within 0.3 eV of their bottom, the conduction bands have minima at Γ (one valley).", "The undoped values hang on the gap, and the coefficient above all on the assumption that electrons and holes have the same relaxation time. At 600 K they hold only for a perfect crystal, since a real one's defects can outnumber so few carriers. At 600 K the coefficient can be tens of μV/K off, since the sums count no state over 18 kT from the Fermi level. At 300 K the gap is too wide for the sums to give them.", "A null Seebeck coefficient at one doping is where the Fermi level would lie over 0.5 eV beyond the gap, which wasn't calculated.", "The highest power factor is sought among the dopings of 10¹⁷ to 10²¹ per cm³ that give the coefficient the carriers' own sign, and leave the Fermi level within 0.5 eV of the gap. At 300, 600 and 900 K it is still rising at one of those limits. At 300 and 600 K its coefficient is under 100 μV/K in size, so the carriers' own conduction of heat would leave a poor thermoelectric."]}, "run_times": {"this_property": ["r²SCAN+SOC single point with band energies, 2 runs (4 atoms, 196 k-points): 12 s (bands at 80 k-points) and 12 s (bands at 75 k-points) on 4 vCPUs (AMD EPYC).", "r²SCAN+SOC single point with band energies (4 atoms, 196 k-points, bands at 275 k-points): 10 s on 16 vCPUs (AMD EPYC).", "BoltzTraP2, band interpolation and Boltzmann transport (4 atoms, 5 bands, 394 irreducible k-points): 11 s on 4 vCPUs (AMD EPYC).", "BoltzTraP2, band interpolation and search for valleys (4 atoms, 5 bands, 394 irreducible k-points): 7 s on 4 vCPUs (AMD EPYC).", "Together these used 5.5 vCPU-minutes."]}}